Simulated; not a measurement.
{"formula": "YScZr2N4", "space_group": "Imma", "property": "orbital make-up of the electronic states", "method": {"name": "r²SCAN, with Löwdin's projections of the states", "program": "our DFT code", "known_error": "In our tests on 61 crystals, our DFT code and VASP agreed within 0.05 eV on a centre and 1 point on a share nine times in ten, but another choice of orbitals often changes a share by 10 to 60% of itself, and typically moves a centre by 0.1 eV, or by 0.3 for an early metal's d and 0.7 for a metal's p."}, "notes": ["Our DFT code projects the states on free atoms' orbitals, made orthogonal by Löwdin's method, and our own script averages over energy, so counts and shares are approximate.", "A shell's centre is the mean energy of the middle 80% of its filled states, over all its element's atoms, and its marks are the means around their 10% and 90% points. Its count includes its share of the bonds, so a formally empty shell has one too.", "What a shell has below the lowest energy that is counted, as in the 2s bands of N, O and F, is left out, so its count can be short.", "Energies are from the Fermi level, and states are counted down to −12 eV. A shell may have gaps between its marks, so its centre is a mean and needn't be a level. Weight in a distant band can pull a mark far out, and the centre too.", "Densities of states are of both spins, and are converged to about 5%, except beside narrow peaks and in dips. Those at the Fermi level are averaged over about 0.1 eV, so beside a steep edge they take in its tail.", "The rest of the states lies in shells that aren't named, such as most elements' outer s, or in no orbital, as between the atoms. Most metals' empty p shells aren't projected on, so their neighbours' counts and shares take in part of that weight.", "The d shells of Y and Sc are wide enough to take in part of the neighbours' states, so their weight in the filled states and at the Fermi level can be too high."], "structure": {"cell": {"a": 6.547, "b": 6.569, "c": 9.272}, "sites": [["Y", "4c", 0.25, 0.25, 0.25], ["Sc", "4a", 0, 0, 0], ["Zr", "4b", 0, 0, 0.5], ["Zr", "4d", 0.25, 0.25, 0.75], ["N", "8h", 0, 0.0123, 0.7493], ["N", "8i", 0.251, 0.25, 0.9941]], "relaxed_in": "r²SCAN", "starting_structure": "a calculated one from the Alexandria database"}, "values": {"filled_shells": {"Y 4d": {"electrons_per_atom": 1.7, "centre_eV": -4.11, "lower_mark_eV": -6.1, "upper_mark_eV": -0.8}, "Sc 3d": {"electrons_per_atom": 1.5, "centre_eV": -3.74, "lower_mark_eV": -5.7, "upper_mark_eV": -0.6}, "Zr 4d": {"electrons_per_atom": 2.3, "centre_eV": -4.28, "lower_mark_eV": -6.1, "upper_mark_eV": -0.6}, "N 2p": {"electrons_per_atom": 4.2, "centre_eV": -4.54, "lower_mark_eV": -5.9, "upper_mark_eV": -3.3}}, "states_at_the_fermi_level_per_eV_per_atom": 0.24, "mean_states_per_eV_per_atom_in_ranges_from_the_fermi_level": {"−1.5 to 0 eV": 0.15, "−0.3 to 0 eV": 0.23, "0 to 0.3 eV": 0.25, "0 to 1.5 eV": 0.33}, "shares_at_the_fermi_level_percent": {"Zr 4d": 50, "N 2p": 18, "Sc 3d": 16, "Y 4d": 13, "the rest": 3}, "states_at_the_fermi_level_per_eV_per_atom_of_its_element": {"Y 4d": 0.25, "Sc 3d": 0.3, "Zr 4d": 0.47, "N 2p": 0.085}}, "ground_state": {"method": "r²SCAN", "program": "our DFT code", "energy_above_hull_meV_per_atom": 28, "magnetic_order": "none"}, "notes_on_the_results": {"notes": ["Within 1.5 eV of the Fermi level the density of states, per eV and atom and averaged over about 0.1 eV, is highest (0.42) at +1.30 eV. Within 1.5 eV of the Fermi level it is lowest (0.068) at the lower end of that range."]}, "run_times": {"this_property": ["Our DFT code, r²SCAN single point with density of states (16 atoms, 7×7×7 k-mesh, 12×12×12 k-mesh for the density of states): 27 s on 16 vCPUs (AMD EPYC)."]}}